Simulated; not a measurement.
{"material": "Pd(001) on Y₂SiO₅(−111) (X2 oxyorthosilicate structure)", "family": "metal films on oxides and halides", "design": {"metal": "Pd(001)", "substrate": "Y2SiO5(-111)"}, "interface": "Pd(001) on Y₂SiO₅(−111) (X2 oxyorthosilicate structure)", "metal_structure": "fcc", "model": "A clean film on a clean face, at 0 K. It is strained to a common cell with at least six of its atoms to a layer, and never to a smaller one or a multiple of that, even where the two lattices match, so it usually meets the face at many different sites. The work of adhesion is the work to part them, or twice the metal's surface energy if that is less. The contact angle follows from it by the Young–Dupré equation.", "method": "r²SCAN+rVV10 with PAW at 450 eV, in the DFT code. The learned potential PET-MAD searched for the face's reconstruction and the film's placing, and DFT relaxed the lowest that it found, with the ceramic's lower half held and the film's outer layers rigid. There is no dipole correction. Each material's crystal and surface energy, and an insulator's band edges, were calculated once beforehand, and aren't among this design's timed runs.", "check_against_measurements": {"summary": "The work of adhesion was compared with published wetting, mostly read at second hand (Harding 1970, Ogino 1973, Li 1992, Gladkikh 2015, and others). Nearly all is of liquid drops, whose works were divided by 0.78, the median ratio of the liquids' measured tensions to the calculated surface energies. On 46 pairs, changes were 0.73 J/m² off, against 0.84 for predicting none, but changes of substrate alone were no better than predicting none, and Fe, Co and Ni on silica came out about 1 J/m² too low. So the least change is supported only for a change of metal. A single contact angle, fitted to all pairs, does better, at 0.60. Pairs that reacted in the laboratory were left out, though some are allowed here, such as Ti on MgO. The angle was not scored, and the height and the barrier are unchecked. Three pairs that were found later, on Y₂O₃ and BaTiO₃, were missed by 0.4 to 0.6 J/m², and leave those figures nearly as they are. Only 16 of the listed crystals were compared, so the rest are unchecked, as are films of Sb, Bi and compounds.", "properties": {"work of adhesion": {"bar": "missed, with an error in a change of 0.73 J/m² where at most 0.45 was allowed, and 73% of signs right where 80% were needed", "least_change_taken_as_resolved": "0.8 J/m²"}}, "failed": {"a work of adhesion's change between two substrates": "an error in a change of 0.68 J/m², against a bar of 0.45 and 0.60 for predicting no change"}}, "warnings": ["To fit the cell, the film is strained by over 7% in one direction, far more than a thick film would hold. The work to part is that strained film's, while the metal's surface energy, which sets the contact angle and caps the work of adhesion, is the unstrained one."], "caution": "Some of these results are doubtful; see the notes after them.", "work_of_adhesion_J_per_m2": 1.37, "work_to_part_J_per_m2": 1.37, "work_to_part_before_sides_relax_J_per_m2": 1.75, "work_to_part_by_PET_MAD_J_per_m2": 1.02, "contact_angle_degrees": 110, "metal_surface_energy_J_per_m2": 2.1, "ceramic_surface_energy_mean_of_both_faces_J_per_m2": 1.4, "first_layer_above_highest_ceramic_atom_angstrom": 1.66, "first_layer_to_nearest_ceramic_atom": {"Pd–O": {"least_angstrom": 2.01, "mean_angstrom": 2.64}, "Pd–Y": {"least_angstrom": 2.83, "mean_angstrom": 3.26}, "Pd–Si": {"least_angstrom": 3.08, "mean_angstrom": 3.98}}, "in_the_top_angstrom_of_a_cell_of_the_bare_face": "4 O and 2 Y", "area_angstrom2": 75.7, "film_principal_strains": [0.0962, -0.0876], "angle_as_laid_between_film_shortest_in_plane_bond_and_face_shortest_repeat_degrees": 21.9, "k_mesh": [3, 3, 1], "electron_barrier_with_HSE06_edges_eV": 3.39, "ceramic_HSE06_gap_on_its_mesh_eV": 6.59, "barrier_range_over_the_middle_atoms_eV": 0.53, "barrier_definition": "The bulk's HSE06 conduction edge, lined up on the electrostatic potential at the slab's middle atoms, less the slab's r²SCAN+rVV10 Fermi level. The range is the span of those atoms' line-ups. That span is between single sites of a thin, relaxed slab, and isn't the mean's error. In 173 test designs the innermost atoms alone moved the mean by at most about 0.25 eV.", "bulk_HSE06_and_r2SCAN_edges_seconds_on_16_CPUs": 223, "crystals": ["Y₂SiO₅ is indexed in C2/c, with a = 14.403 Å, b = 6.693 Å, c = 10.373 Å, β = 122.2°, as DFT relaxed it. It started from the Crystallography Open Database's entry 1542007, which PET-MAD relaxed first."], "structure_relaxed_by_PET_MAD": {"cell_angstrom": [[0.085, 7.94, 0.0], [-9.538, 0.0, 0.0], [0.0, 0.0, 29.289]], "elements": ["O", "O", "Y", "O", "O", "Y", "O", "Si", "O", "Y", "Y", "O", "O", "O", "Si", "O", "O", "Si", "O", "O", "O", "Y", "Y", "O", "Si", "O", "Y", "O", "O", "Y", "O", "O", "O", "O", "Y", "O", "O", "Y", "O", "Si", "O", "Y", "Y", "O", "O", "O", "Si", "O", "O", "Si", "O", "O", "O", "Y", "Y", "O", "Si", "O", "Y", "O", "O", "Y", "O", "O", "Pd", "Pd", "Pd", "Pd", "Pd", "Pd", "Pd", "Pd", "Pd", "Pd", "Pd", "Pd", "Pd", "Pd", "Pd", "Pd", "Pd", "Pd", "Pd", "Pd", "Pd", "Pd", "Pd", "Pd", "Pd", "Pd", "Pd", "Pd", "Pd", "Pd", "Pd", "Pd", "Pd", "Pd", "Pd", "Pd", "Pd", "Pd", "Pd", "Pd"], "positions_angstrom": [[-7.999, 5.93, 5.5], [-3.49, 0.671, 5.676], [-0.515, 5.414, 5.823], [-5.55, 6.91, 6.27], [-6.074, 1.439, 6.547], [-7.879, 0.114, 6.346], [-2.186, 4.026, 6.318], [-4.835, 0.364, 6.511], [-0.557, 7.296, 6.732], [-6.557, 5.156, 7.059], [-1.949, 1.122, 7.151], [-9.173, 1.95, 7.126], [-9.205, 4.611, 7.642], [-4.619, 4.204, 7.642], [-2.986, 4.218, 7.715], [-4.214, 0.438, 8.06], [-7.638, 6.921, 8.176], [-8.74, 3.122, 8.179], [-7.147, 3.366, 8.405], [-2.71, 2.829, 8.592], [-2.463, 5.534, 8.537], [-0.366, 6.321, 9.042], [-5.153, 2.339, 9.008], [-1.608, 0.215, 9.237], [-7.025, 7.272, 9.664], [-9.395, 2.911, 9.652], [-3.55, 7.168, 9.814], [-5.685, 6.387, 9.869], [-6.86, 0.904, 9.85], [-1.734, 2.018, 10.497], [-8.217, 6.623, 10.564], [-3.86, 1.212, 10.728], [-5.666, 3.291, 10.996], [-1.214, 5.78, 11.122], [-7.776, 2.454, 11.188], [-2.668, 3.595, 11.858], [-3.747, 6.053, 11.827], [-5.883, 5.294, 11.885], [-0.119, 1.435, 11.99], [-2.404, 5.168, 12.056], [-7.888, 4.292, 12.437], [-4.38, 2.192, 12.628], [-9.063, 6.153, 12.708], [-6.91, 6.937, 13.104], [-6.85, 1.688, 13.15], [-2.345, 1.262, 13.404], [-0.719, 1.342, 13.5], [-1.862, 5.503, 13.57], [-5.276, 4.096, 13.748], [-6.469, 0.28, 13.952], [-4.847, 0.399, 13.97], [-0.215, 7.84, 14.133], [-0.17, 2.569, 14.414], [-7.586, 3.439, 14.523], [-2.867, 7.357, 14.657], [-8.812, 5.231, 14.869], [-4.744, 4.398, 15.29], [-7.184, 0.358, 15.411], [-1.34, 4.222, 15.392], [-3.441, 3.459, 15.532], [-4.368, 5.949, 15.503], [-8.897, 7.053, 16.093], [-6.093, 3.965, 16.127], [-1.477, 6.364, 16.064], [-4.431, 6.143, 17.748], [-3.19, 3.625, 17.824], [-1.493, 1.575, 17.571], [-1.708, 6.887, 17.974], [-7.13, 5.268, 17.853], [-5.904, 2.74, 17.914], [-3.984, 0.819, 17.517], [-0.349, 4.377, 18.041], [-8.504, 2.085, 17.819], [-6.545, 7.998, 17.514], [-3.193, 7.638, 19.911], [-2.303, 5.203, 19.889], [-1.306, 2.826, 19.937], [-0.276, 0.498, 19.757], [-5.994, 6.859, 19.842], [-5.086, 4.481, 19.849], [-4.123, 2.102, 19.902], [-8.794, 6.109, 19.779], [-7.932, 3.676, 19.912], [-6.951, 1.296, 19.899], [-4.11, 6.051, 21.843], [-3.182, 3.669, 21.843], [-2.254, 1.286, 21.843], [-1.241, 6.845, 21.843], [-6.98, 5.257, 21.843], [-6.052, 2.875, 21.843], [-5.124, 0.492, 21.843], [-0.312, 4.463, 21.843], [-8.922, 2.08, 21.843], [-7.908, 7.639, 21.843], [-3.14, 7.639, 23.788], [-2.211, 5.257, 23.788], [-1.283, 2.875, 23.788], [-0.355, 0.492, 23.788], [-6.009, 6.845, 23.788], [-5.081, 4.463, 23.788], [-4.153, 2.08, 23.788], [-8.879, 6.051, 23.788], [-7.951, 3.669, 23.788], [-7.023, 1.286, 23.788]]}, "structure_relaxed_by_DFT": {"cell_angstrom": [[0.085, 7.94, 0.0], [-9.538, 0.0, 0.0], [0.0, 0.0, 29.289]], "elements": ["O", "O", "Y", "O", "O", "Y", "O", "Si", "O", "Y", "Y", "O", "O", "O", "Si", "O", "O", "Si", "O", "O", "O", "Y", "Y", "O", "Si", "O", "Y", "O", "O", "Y", "O", "O", "O", "O", "Y", "O", "O", "Y", "O", "Si", "O", "Y", "Y", "O", "O", "O", "Si", "O", "O", "Si", "O", "O", "O", "Y", "Y", "O", "Si", "O", "Y", "O", "O", "Y", "O", "O", "Pd", "Pd", "Pd", "Pd", "Pd", "Pd", "Pd", "Pd", "Pd", "Pd", "Pd", "Pd", "Pd", "Pd", "Pd", "Pd", "Pd", "Pd", "Pd", "Pd", "Pd", "Pd", "Pd", "Pd", "Pd", "Pd", "Pd", "Pd", "Pd", "Pd", "Pd", "Pd", "Pd", "Pd", "Pd", "Pd", "Pd", "Pd", "Pd", "Pd"], "positions_angstrom": [[-7.999, 5.93, 5.5], [-3.49, 0.671, 5.676], [-0.515, 5.414, 5.823], [-5.55, 6.91, 6.27], [-6.074, 1.439, 6.547], [-7.879, 0.114, 6.346], [-2.186, 4.026, 6.318], [-4.835, 0.364, 6.511], [-0.557, 7.296, 6.732], [-6.557, 5.156, 7.059], [-1.949, 1.122, 7.151], [-9.173, 1.95, 7.126], [-9.205, 4.611, 7.642], [-4.619, 4.204, 7.642], [-2.986, 4.218, 7.715], [-4.214, 0.438, 8.06], [-7.638, 6.921, 8.176], [-8.74, 3.122, 8.179], [-7.147, 3.366, 8.405], [-2.71, 2.829, 8.592], [-2.463, 5.534, 8.537], [-0.366, 6.321, 9.042], [-5.153, 2.339, 9.008], [-1.608, 0.215, 9.237], [-7.025, 7.272, 9.664], [-9.395, 2.911, 9.652], [-3.55, 7.168, 9.814], [-5.685, 6.387, 9.869], [-6.86, 0.904, 9.85], [-1.734, 2.018, 10.497], [-8.217, 6.623, 10.564], [-3.86, 1.212, 10.728], [-5.663, 3.288, 10.986], [-1.208, 5.775, 11.112], [-7.772, 2.455, 11.188], [-2.661, 3.594, 11.86], [-3.75, 6.04, 11.804], [-5.889, 5.29, 11.867], [-0.116, 1.428, 11.981], [-2.402, 5.17, 12.05], [-7.891, 4.294, 12.423], [-4.372, 2.199, 12.635], [-9.06, 6.159, 12.696], [-6.909, 6.941, 13.079], [-6.842, 1.692, 13.145], [-2.342, 1.26, 13.399], [-0.715, 1.341, 13.492], [-1.863, 5.519, 13.559], [-5.292, 4.108, 13.721], [-6.464, 0.278, 13.934], [-4.842, 0.392, 13.951], [-0.213, 7.84, 14.129], [-0.163, 2.574, 14.395], [-7.586, 3.445, 14.51], [-2.859, 7.356, 14.663], [-8.806, 5.235, 14.84], [-4.74, 4.401, 15.254], [-7.184, 0.336, 15.392], [-1.35, 4.224, 15.368], [-3.441, 3.452, 15.462], [-4.356, 5.948, 15.488], [-8.879, 7.039, 16.066], [-6.086, 3.96, 16.099], [-1.454, 6.343, 16.052], [-4.375, 6.172, 17.76], [-3.182, 3.628, 17.802], [-1.473, 1.609, 17.55], [-1.656, 6.934, 17.965], [-7.126, 5.279, 17.839], [-5.91, 2.737, 17.885], [-3.96, 0.855, 17.473], [-0.328, 4.332, 18.004], [-8.48, 2.018, 17.811], [-6.5, 7.99, 17.485], [-3.231, 7.625, 19.867], [-2.305, 5.204, 19.826], [-1.315, 2.832, 19.902], [-0.268, 0.504, 19.752], [-6.058, 6.828, 19.817], [-5.07, 4.472, 19.798], [-4.123, 2.093, 19.872], [-8.844, 6.086, 19.74], [-7.924, 3.666, 19.858], [-6.924, 1.296, 19.871], [-4.114, 6.044, 21.767], [-3.186, 3.662, 21.767], [-2.258, 1.28, 21.767], [-1.244, 6.838, 21.767], [-6.984, 5.25, 21.767], [-6.056, 2.868, 21.767], [-5.128, 0.486, 21.767], [-0.316, 4.456, 21.767], [-8.926, 2.074, 21.767], [-7.912, 7.632, 21.767], [-3.144, 7.632, 23.713], [-2.215, 5.25, 23.713], [-1.287, 2.868, 23.713], [-0.359, 0.486, 23.713], [-6.013, 6.838, 23.713], [-5.085, 4.456, 23.713], [-4.157, 2.074, 23.713], [-8.883, 6.044, 23.713], [-7.955, 3.662, 23.713], [-7.026, 1.28, 23.713]]}, "notes_on_the_results": {"warnings": ["The first layer's atoms have moved sideways against one another by 0.6 Å in rms, so that layer has turned or rearranged under the rest of the film, and the results are for that structure. In PET-MAD this placing takes 1.02 J/m² to part, against a median of 1.01 for all 16.", "Relaxed from where they part, the two sides would give 1.43 J/m². The work to part is less, since a side lies lower when it's relaxed as it was first made."]}, "run_times": ["search of a film's placings with PET-MAD (104 atoms): 185 s on 16 vCPUs (AMD EPYC).", "r²SCAN+rVV10 relaxation of a slab, 5 runs (40 to 104 atoms): 47 to 211 s each on 16 vCPUs (AMD EPYC, Intel Xeon).", "r²SCAN+rVV10 levels of a slab (104 atoms): 62 s on 16 vCPUs (AMD EPYC)."]}